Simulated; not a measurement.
{"formula": "Tl6PbCl8", "space_group": "R-3", "property": "Bader charges", "method": {"name": "r²SCAN+rVV10, with Bader's analysis of the density", "program": "our DFT code", "known_error": "In our tests on over 100 crystals, our DFT code's and VASP's mean charges of an element differed by 0.01 e in the median, and by about 0.3 e at most, in perchlorates, where our DFT code's match a calculation with all the electrons."}, "notes": ["A Bader charge is not an oxidation state: in a salt it's usually smaller, and in an alloy it also counts how the atoms share the space.", "Our own script averages the atoms' charges, and gives any maximum of the density on a bond between two like atoms of a non-metal or metalloid to those atoms.", "The values leave out spin–orbit coupling.", "The remaining notes are on the crystal's structure and ground state.", "Without spin–orbit coupling, the gap in r²SCAN+rVV10 of a halide of Tl or Pb is typically about 10% too narrow.", "With spin–orbit coupling a gap in r²SCAN+rVV10 is usually too narrow, so it needn't be nearer the real one than the gap without."], "values": {"mean_charges_e": {"Tl": 0.74, "Pb": 1.29, "Cl": -0.71}, "mean_basin_volumes_Å3": {"Tl": 30.8, "Pb": 22.7, "Cl": 31.1}}, "structure": {"cell": {"a": 9.352, "c": 18.593}, "sites": [["Tl", "18f", 0.0148, 0.4043, 0.92], ["Pb", "3a", 0, 0, 0], ["Cl", "6c", 0, 0, 0.33], ["Cl", "18f", 0.0018, 0.2545, 0.0866]], "relaxed_in": "r²SCAN+rVV10", "starting_structure": "a calculated one from the Alexandria database"}, "ground_state": {"method": "r²SCAN+rVV10", "program": "our DFT code", "energy_above_hull_meV_per_atom": 42, "magnetic_order": "none"}, "notes_on_the_results": {"notes": ["The basins leave out 3% of the cell, where the density is under 0.001 electrons per bohr³."]}, "run_times": {"this_property": ["Our DFT code, r²SCAN+rVV10 single point with Bader charges (15 atoms, 80 k-points): 12 s on 16 vCPUs (Intel Xeon)."]}}